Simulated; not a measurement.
{"series": "Layers of CO*, on the faces of conductors", "what_changes": "the face", "about": "These values are gathered from the members' own records, and the series may have further members that aren't given here. A pair of members is compared in the methods that have both. The methods disagree on it if two put it in opposite orders, each by more than any stated margin, and it's otherwise too close to tell if one is within that margin. Signs are counted likewise. A percentage is null where the mean size is within the margin. Agreement between methods doesn't show that they're right.", "quantities": [{"quantity": "the rise in the mean energy of a copy from a lone one to 5 a nm², with the layer's energy taken as linear between the calculated counts, in eV", "methods_and_checks": ["Plane-wave PAW DFT. rev-vdW-DF2 made the structures and vibrations, from starts that learned potentials proposed, and r²SCAN+rVV10, optB88-vdW and RPBE are single points on those structures. optB88-vdW is close kin to rev-vdW-DF2, so their agreement shows little. RPBE has no dispersion, so it binds large fragments too weakly, to the slab and to each other. A star marks what is adsorbed. Energies are electronic, with no zero-point energy unless they say so. PET-MAD ran with D3 dispersion. Each layer is the lowest that was found with every copy whole and touching the slab, and with no atom of the slab over about 1.8 Å from its site. It has to repeat with the cell, so an order that doesn't fit is missed. Copies may not come within bonding distance, of about 1.25 single bonds, except by metal, Si or B atoms, or as bare P. Nothing here tests a layer against breaking up, or against a compound of the film. Against the 7 densest layers seen in vacuum on Ru and Rh, the mean absolute error was 0.10 of a layer (17% of the mean size) in rev-vdW-DF2, 0.14 (23%) in r²SCAN+rVV10, 0.10 (17%) in optB88-vdW and 0.08 (14%) in RPBE. Ours end where one more molecule binds by under 30 kT, partly at assumed temperatures, and Cl's and Br's were 56% and 31% too dense in rev-vdW-DF2, though slow sticking may limit the measured ones. Against 2 measured falls of binding with coverage on Ru, the mean absolute error was 0.18 eV (41% of the mean size) in rev-vdW-DF2, 0.15 (34%) in r²SCAN+rVV10, 0.18 (40%) in optB88-vdW and 0.07 (16%) in RPBE. So rev-vdW-DF2 met our pass mark (20% in the layers, and 0.2 eV and 50% in the falls). No measured case was of a large ligand, or on Mo or a compound."], "members": [{"member": "Al₃Sc(111)", "note": "Its own record lists doubts.", "rev-vdW-DF2": 0.06, "r²SCAN+rVV10": 0.05, "optB88-vdW": 0.07, "RPBE": 0.1}, {"member": "Al₃Ta(110)", "rev-vdW-DF2": 0.12, "r²SCAN+rVV10": 0.1, "optB88-vdW": 0.12, "RPBE": 0.15}, {"member": "Al₃Ti(110)", "note": "It includes a rebuilding of the face, and so isn't only the copies' effect on each other.", "rev-vdW-DF2": 0.2, "r²SCAN+rVV10": 0.19, "optB88-vdW": 0.19, "RPBE": 0.24}, {"member": "C49-TiSi₂(021)", "rev-vdW-DF2": -0.02, "r²SCAN+rVV10": -0.02, "optB88-vdW": -0.02, "RPBE": 0.01}, {"member": "C54-TiSi₂(111)", "note": "Its own record lists doubts.", "rev-vdW-DF2": 0.22, "r²SCAN+rVV10": 0.22, "optB88-vdW": 0.21, "RPBE": 0.25}, {"member": "C54-TiSi₂(131)", "note": "Its own record lists doubts.", "rev-vdW-DF2": 0.45, "r²SCAN+rVV10": 0.49, "optB88-vdW": 0.42, "RPBE": 0.31}, {"member": "Co(0001)", "note": "Its own record lists doubts.", "rev-vdW-DF2": -0.04, "r²SCAN+rVV10": -0.08, "optB88-vdW": -0.04, "RPBE": 0.01}, {"member": "CoAl(110)", "note": "Its own record lists doubts.", "rev-vdW-DF2": 0.03, "r²SCAN+rVV10": 0.02, "optB88-vdW": 0.02, "RPBE": 0.05}, {"member": "CoSi(100)", "rev-vdW-DF2": -0.01, "r²SCAN+rVV10": -0.01, "optB88-vdW": -0.01, "RPBE": 0.0}, {"member": "CoSi₂(110)", "note": "Its own record lists doubts.", "rev-vdW-DF2": -0.06, "r²SCAN+rVV10": -0.1, "optB88-vdW": -0.05, "RPBE": -0.03}, {"member": "CoSi₂(111)", "note": "Its own record lists doubts.", "rev-vdW-DF2": 0.33, "r²SCAN+rVV10": 0.34, "optB88-vdW": 0.32, "RPBE": 0.33}, {"member": "CsCl-type RuSi(110)", "rev-vdW-DF2": 0.09, "r²SCAN+rVV10": 0.11, "optB88-vdW": 0.08, "RPBE": 0.14}, {"member": "D0₂₃-ZrAl₃(110)", "note": "Its own record lists doubts.", "rev-vdW-DF2": 0.19, "r²SCAN+rVV10": 0.16, "optB88-vdW": 0.17, "RPBE": 0.19}, {"member": "HfN(100)", "note": "Its own record lists doubts.", "rev-vdW-DF2": -0.01, "r²SCAN+rVV10": 0.14, "optB88-vdW": -0.01, "RPBE": -0.15}, {"member": "HfSi(210)", "rev-vdW-DF2": 0.09, "r²SCAN+rVV10": 0.12, "optB88-vdW": 0.05, "RPBE": -0.06}, {"member": "Ir(100)", "note": "Its own record lists doubts.", "rev-vdW-DF2": -0.07, "r²SCAN+rVV10": -0.07, "optB88-vdW": -0.07, "RPBE": -0.04}, {"member": "Ir(111)", "rev-vdW-DF2": 0.05, "r²SCAN+rVV10": 0.06, "optB88-vdW": 0.04, "RPBE": 0.08}, {"member": "Ir(211)", "note": "Its own record lists doubts.", "rev-vdW-DF2": 0.14, "r²SCAN+rVV10": 0.16, "optB88-vdW": 0.14, "RPBE": 0.22}, {"member": "IrAl(110)", "rev-vdW-DF2": 0.13, "r²SCAN+rVV10": 0.12, "optB88-vdW": 0.13, "RPBE": 0.16}, {"member": "IrSi(011)", "note": "Its own record lists doubts.", "rev-vdW-DF2": 0.07, "r²SCAN+rVV10": 0.06, "optB88-vdW": 0.05, "RPBE": 0.03}, {"member": "MnP-type RhSi(011)", "rev-vdW-DF2": 0.03, "r²SCAN+rVV10": -0.01, "optB88-vdW": 0.02, "RPBE": -0.03}, {"member": "Mo(110)", "rev-vdW-DF2": 0.0, "r²SCAN+rVV10": 0.02, "optB88-vdW": -0.01, "RPBE": -0.04}, {"member": "Mo(111)", "note": "Its own record lists doubts.", "rev-vdW-DF2": -0.15, "r²SCAN+rVV10": -0.18, "optB88-vdW": -0.17, "RPBE": -0.14}, {"member": "Mo(321)", "note": "Its own record lists doubts.", "rev-vdW-DF2": 0.04, "r²SCAN+rVV10": 0.02, "optB88-vdW": 0.03, "RPBE": 0.03}, {"member": "Mo₃Si(110)", "rev-vdW-DF2": 0.02, "r²SCAN+rVV10": 0.0, "optB88-vdW": 0.01, "RPBE": 0.05}, {"member": "Mo₅Si₃(110)", "rev-vdW-DF2": 0.28, "r²SCAN+rVV10": 0.29, "optB88-vdW": 0.28, "RPBE": 0.31}, {"member": "NbSi₂(10-12)", "note": "Its own record lists doubts.", "rev-vdW-DF2": 0.12, "r²SCAN+rVV10": 0.12, "optB88-vdW": 0.12, "RPBE": 0.26}, {"member": "Ni(111)", "note": "Its own record lists doubts.", "rev-vdW-DF2": 0.01, "r²SCAN+rVV10": -0.01, "optB88-vdW": 0.01, "RPBE": 0.03}, {"member": "NiAl(100)", "rev-vdW-DF2": 0.3, "r²SCAN+rVV10": 0.32, "optB88-vdW": 0.29, "RPBE": 0.34}, {"member": "NiAl(110)", "rev-vdW-DF2": 0.0, "r²SCAN+rVV10": 0.01, "optB88-vdW": 0.0, "RPBE": 0.02}, {"member": "NiSi(010)", "rev-vdW-DF2": 0.03, "r²SCAN+rVV10": 0.0, "optB88-vdW": 0.03, "RPBE": 0.09}, {"member": "NiSi(111)", "note": "Its own record lists doubts.", "rev-vdW-DF2": -0.16, "r²SCAN+rVV10": -0.12, "optB88-vdW": -0.17, "RPBE": -0.32}, {"member": "NiSi₂(111)", "note": "Its own record lists doubts.", "rev-vdW-DF2": -0.09, "r²SCAN+rVV10": -0.1, "optB88-vdW": -0.08, "RPBE": 0.0}, {"member": "Ni₂Al₃(10-11)", "note": "Its own record lists doubts.", "rev-vdW-DF2": 0.32, "r²SCAN+rVV10": 0.41, "optB88-vdW": 0.31, "RPBE": 0.31}, {"member": "Pt(111)", "note": "Its own record lists doubts.", "rev-vdW-DF2": 0.14, "r²SCAN+rVV10": 0.14, "optB88-vdW": 0.11, "RPBE": 0.11}, {"member": "PtSi(011)", "note": "Its own record lists doubts.", "rev-vdW-DF2": 0.01, "r²SCAN+rVV10": 0.01, "optB88-vdW": 0.02, "RPBE": 0.02}, {"member": "Rh(100)", "rev-vdW-DF2": 0.0, "r²SCAN+rVV10": 0.0, "optB88-vdW": 0.0, "RPBE": 0.04}, {"member": "Rh(111)", "note": "Its own record lists doubts.", "rev-vdW-DF2": 0.05, "r²SCAN+rVV10": 0.07, "optB88-vdW": 0.05, "RPBE": 0.07}, {"member": "Rh(211)", "note": "Its own record lists doubts.", "rev-vdW-DF2": 0.04, "r²SCAN+rVV10": 0.04, "optB88-vdW": 0.03, "RPBE": 0.08}, {"member": "RhAl(110)", "rev-vdW-DF2": 0.11, "r²SCAN+rVV10": 0.11, "optB88-vdW": 0.11, "RPBE": 0.13}, {"member": "Ru(0001)", "note": "Its own record lists doubts.", "rev-vdW-DF2": 0.03, "r²SCAN+rVV10": 0.04, "optB88-vdW": 0.03, "RPBE": 0.07}, {"member": "Ru(10-11)", "rev-vdW-DF2": 0.14, "r²SCAN+rVV10": 0.13, "optB88-vdW": 0.06, "RPBE": 0.03}, {"member": "Ru(10-15)", "note": "Its own record lists doubts.", "rev-vdW-DF2": 0.13, "r²SCAN+rVV10": 0.19, "optB88-vdW": 0.05, "RPBE": -0.17}, {"member": "RuAl(100)", "rev-vdW-DF2": 0.0, "r²SCAN+rVV10": -0.01, "optB88-vdW": -0.01, "RPBE": 0.05}, {"member": "RuAl(110)", "rev-vdW-DF2": -0.05, "r²SCAN+rVV10": -0.07, "optB88-vdW": -0.05, "RPBE": -0.01}, {"member": "ScSi(010)", "note": "Its own record lists doubts.", "rev-vdW-DF2": 0.23, "r²SCAN+rVV10": 0.25, "optB88-vdW": 0.22, "RPBE": 0.21}, {"member": "TaSi₂(10-12)", "rev-vdW-DF2": 0.14, "r²SCAN+rVV10": 0.15, "optB88-vdW": 0.14, "RPBE": 0.25}, {"member": "TiN(100)", "note": "Its own record lists doubts.", "rev-vdW-DF2": 0.01, "r²SCAN+rVV10": 0.0, "optB88-vdW": 0.0, "RPBE": 0.07}, {"member": "TiSi(210)", "rev-vdW-DF2": 0.07, "r²SCAN+rVV10": 0.09, "optB88-vdW": 0.02, "RPBE": -0.11}, {"member": "Ti₅Si₃(0001)", "note": "It includes a rebuilding of the face, and so isn't only the copies' effect on each other.", "rev-vdW-DF2": 1.0, "r²SCAN+rVV10": 1.06, "optB88-vdW": 0.94, "RPBE": 0.79}, {"member": "W(110)", "rev-vdW-DF2": 0.02, "r²SCAN+rVV10": 0.08, "optB88-vdW": -0.01, "RPBE": 0.0}, {"member": "ZrSi₂(021)", "rev-vdW-DF2": 0.01, "r²SCAN+rVV10": 0.02, "optB88-vdW": 0.01, "RPBE": 0.03}, {"member": "hexagonal MoSi₂(10-11)", "note": "Its own record lists doubts.", "rev-vdW-DF2": 0.34, "r²SCAN+rVV10": 0.33, "optB88-vdW": 0.35, "RPBE": 0.35}, {"member": "tetragonal MoSi₂(110)", "rev-vdW-DF2": -0.05, "r²SCAN+rVV10": -0.05, "optB88-vdW": -0.05, "RPBE": -0.03}, {"member": "tetragonal MoSi₂(112)", "note": "It includes a rebuilding of the face, and so isn't only the copies' effect on each other.", "rev-vdW-DF2": 0.1, "r²SCAN+rVV10": 0.07, "optB88-vdW": 0.06, "RPBE": 0.16}, {"member": "tetragonal WSi₂(112)", "note": "It includes a rebuilding of the face, and so isn't only the copies' effect on each other.", "rev-vdW-DF2": 0.09, "r²SCAN+rVV10": 0.04, "optB88-vdW": 0.07, "RPBE": 0.1}, {"member": "β-Mo₂N(001)", "note": "Its own record lists doubts.", "rev-vdW-DF2": 0.25, "r²SCAN+rVV10": 0.19, "optB88-vdW": 0.25, "RPBE": 0.39}, {"member": "γ-TiAl(110)", "rev-vdW-DF2": 0.19, "r²SCAN+rVV10": 0.19, "optB88-vdW": 0.19, "RPBE": 0.09}, {"member": "δ-Ni₂Si(100)", "note": "Its own record lists doubts.", "rev-vdW-DF2": 0.06, "r²SCAN+rVV10": 0.07, "optB88-vdW": 0.04, "RPBE": 0.09}, {"member": "ε-TaN(10-11)", "note": "Its own record lists doubts.", "rev-vdW-DF2": 0.34, "r²SCAN+rVV10": 0.43, "optB88-vdW": 0.3, "RPBE": 0.03}, {"member": "η₂-CuAl(001)", "note": "Its own record lists doubts.", "rev-vdW-DF2": 0.06, "r²SCAN+rVV10": 0.02, "optB88-vdW": 0.08, "RPBE": 0.09}, {"member": "θ-CuAl₂(001)", "note": "It includes a rebuilding of the face, and so isn't only the copies' effect on each other.", "rev-vdW-DF2": -0.17, "r²SCAN+rVV10": -0.33, "optB88-vdW": -0.23, "RPBE": -0.06}, {"member": "θ-CuAl₂(101)", "note": "It includes a rebuilding of the face, and so isn't only the copies' effect on each other.", "rev-vdW-DF2": -0.17, "r²SCAN+rVV10": -0.24, "optB88-vdW": -0.19, "RPBE": -0.21}], "agreement": {"margin": 0.03, "all methods but RPBE": {"on_each_member's_sign": {"agree": 42, "disagree": 0, "too_close_to_tell": 21}, "on_each_pair's_order": {"agree": 1443, "disagree": 35, "too_close_to_tell": 475}}, "all methods": {"on_each_member's_sign": {"agree": 32, "disagree": 4, "too_close_to_tell": 27}, "on_each_pair's_order": {"agree": 1225, "disagree": 225, "too_close_to_tell": 503}}, "r²SCAN+rVV10 against rev-vdW-DF2": {"on_each_member's_sign": {"agree": 44, "disagree": 0, "too_close_to_tell": 19}, "on_each_pair's_order": {"agree": 1524, "disagree": 18, "too_close_to_tell": 411}, "mean_difference": 0.000317, "mean_absolute_difference_as_percent_of_the_mean_size": 20.9, "mean_absolute_difference_in_changes_between_members_as_percent_of_their_mean_size": 24.3}, "optB88-vdW against rev-vdW-DF2": {"on_each_member's_sign": {"agree": 43, "disagree": 0, "too_close_to_tell": 20}, "on_each_pair's_order": {"agree": 1529, "disagree": 0, "too_close_to_tell": 424}, "mean_difference": -0.0121, "mean_absolute_difference_as_percent_of_the_mean_size": 11.3, "mean_absolute_difference_in_changes_between_members_as_percent_of_their_mean_size": 11.8}, "RPBE against rev-vdW-DF2": {"on_each_member's_sign": {"agree": 34, "disagree": 3, "too_close_to_tell": 26}, "on_each_pair's_order": {"agree": 1330, "disagree": 150, "too_close_to_tell": 473}, "mean_difference": -0.00429, "mean_absolute_difference_as_percent_of_the_mean_size": 48.8, "mean_absolute_difference_in_changes_between_members_as_percent_of_their_mean_size": 52.3}}}]}